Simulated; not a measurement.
{"formula": "MgPdPt", "space_group": "Pm", "property": "plasma frequency and Fermi velocity", "method": {"name": "r²SCAN", "program": "The DFT code and BoltzTraP2 26.3.1", "known_error": "In our tests on 28 metals, its plasma frequencies missed the measured ones by 13% in the median and were mostly too high, most of all in the magnets Fe and FeSn, at 1.7 and 2.6 times the measured."}, "notes": ["BoltzTraP2 interpolated the bands from 1602 irreducible k-points. The sums over the Fermi surface are at 300 K, without spin–orbit coupling. The plasma frequency is Drude's, unscreened. All electrons are taken to have one mean free path λ, which isn't calculated. Correlations that make electrons heavier are left out."], "structure": {"cell": {"a": 4.661, "b": 2.904, "c": 6.847, "beta": 98.4}, "sites": [["Mg", "1a", 0, 0, 0], ["Mg", "1a", 0.4409, 0, 0.6534], ["Pd", "1b", 0.2186, 0.5, 0.3281], ["Pd", "1b", 0.9454, 0.5, 0.6661], ["Pt", "1a", 0.7192, 0, 0.3264], ["Pt", "1b", 0.4942, 0.5, 0.9861]], "relaxed_in": "r²SCAN", "starting_structure": "a calculated one from the Open Quantum Materials Database"}, "values": {"plasma_frequency_eV": 5.51, "rms_fermi_velocity_1e5_m_per_s": 6.83, "resistivity_times_mean_free_path_1e-16_ohm_m2": 11.5, "lowest_plasma_frequency_eV": 4.51, "highest_plasma_frequency_eV": 6.59, "resistivity_times_mean_free_path_along_best_axis_1e-16_ohm_m2": 7.89, "resistivity_times_mean_free_path_along_worst_axis_1e-16_ohm_m2": 17.9}, "ground_state": {"method": "r²SCAN", "program": "dft", "energy_above_hull_meV_per_atom": 36, "magnetic_order": "none"}, "notes_on_the_results": {"notes": ["The plasma frequency is 6.59 eV along b, 5.24 at 11° from the normal to the bc plane and 4.51 at 11° from c, with a root mean square of 5.51. On their own k-mesh, these sums have 0.38 states per eV and atom at the Fermi level.", "The resistivity times λ is 7.89 × 10⁻¹⁶ Ω m² along b, 12.9 at 12° from the normal to the bc plane and 17.9 at 12° from c, with a harmonic mean of 11.5."]}, "run_times": {"this_property": ["r²SCAN single point with band energies (6 atoms, 490 k-points, bands at 230 k-points): 29 s on 4 vCPUs (AMD EPYC).", "r²SCAN single point with band energies, 4 runs (6 atoms, 490 k-points): from 12 s (bands at 598 k-points) to 23 s (bands at 1,602 k-points) on 16 vCPUs (AMD EPYC), summing to 61 s.", "BoltzTraP2, band interpolation and Boltzmann transport, 3 runs (6 atoms, 7 bands): from 12 s (230 irreducible k-points) to 19 s (1,602 irreducible k-points) on 4 vCPUs (AMD EPYC), summing to 44 s.", "Together these used 21 vCPU-minutes."]}}